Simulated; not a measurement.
{"material": "amorphous Fe₆₆Zr₁₈B₁₆", "nominal_atomic_percent": {"B": 16.0, "Fe": 66.0, "Zr": 18.0}, "how_its_cells_were_made": "The learned potential PET-OMat-S 1.0 cooled 4 melts of about 100 atoms (starting temperature 3100 to 3300 K) at 85 to 90 K/ps, with its pressure corrected to DFT's, to 45% of their starting temperature, and then to 300 K in a few ps. VASP, in r²SCAN at one k-point, with collinear spin from a ferromagnetic start, then relaxed each glass's atoms and volume at 0 K. So fast a quench leaves more disorder than a real glass has, and the composition may really crystallise or unmix.", "cell": "Number 2 of 4. One cell's values scatter about the glass's.", "atoms_in_the_cell": {"B": 16, "Fe": 66, "Zr": 18}, "structure": {"method": "A learned potential's quench, relaxed in r²SCAN by VASP.", "cubic_cell_side_angstrom": 10.837, "positions_angstrom": {"B": [[4.42, 7.2, 2.91], [1.27, 8.92, 3.44], [0.52, 5.56, 9.54], [0.89, 2.19, 7.97], [6.07, 0.8, 6.8], [4.16, 0.9, 9.5], [5.61, 3.9, 1.59], [9.99, 9.48, 7.2], [3.31, 4.31, 7.83], [0.42, 4.04, 10.71], [5.0, 4.18, 4.37], [5.82, 1.11, 3.6], [9.27, 9.58, 1.99], [6.23, 3.89, 9.35], [6.45, 7.2, 6.42], [10.61, 4.12, 5.48]], "Fe": [[8.54, 7.81, 1.25], [1.58, 0.3, 2.34], [9.72, 4.32, 9.42], [5.18, 8.75, 10.48], [7.72, 9.02, 3.47], [8.98, 1.96, 5.0], [1.61, 3.7, 9.04], [6.33, 5.23, 5.46], [9.54, 2.85, 0.57], [6.83, 9.35, 6.37], [5.73, 0.43, 10.81], [5.88, 7.62, 4.44], [1.02, 10.02, 8.37], [9.43, 6.74, 9.34], [10.44, 10.35, 3.55], [10.27, 5.32, 3.74], [9.8, 3.02, 7.23], [0.38, 8.87, 1.51], [2.17, 5.1, 0.17], [8.62, 3.99, 2.49], [5.77, 5.46, 2.91], [7.99, 6.3, 3.14], [1.54, 4.29, 4.3], [5.7, 10.23, 2.3], [10.11, 7.88, 3.38], [3.54, 4.08, 5.75], [1.28, 10.47, 10.82], [6.15, 7.72, 1.82], [3.78, 0.75, 3.22], [8.03, 2.9, 8.95], [7.22, 2.7, 6.53], [2.07, 1.28, 9.41], [10.24, 0.47, 1.08], [7.25, 7.68, 10.03], [8.48, 0.49, 7.56], [1.33, 2.29, 0.6], [6.89, 2.76, 0.3], [10.43, 1.5, 9.43], [6.05, 1.69, 8.71], [6.68, 3.18, 3.64], [2.06, 5.89, 8.1], [5.34, 1.91, 1.84], [0.47, 8.97, 5.53], [8.33, 8.35, 7.83], [2.56, 2.0, 4.81], [8.97, 10.04, 5.36], [4.43, 6.2, 6.74], [5.12, 2.27, 5.23], [5.28, 3.78, 7.54], [4.99, 10.36, 8.06], [10.51, 5.36, 7.44], [8.58, 4.35, 5.2], [1.38, 3.59, 6.58], [7.48, 9.75, 0.75], [7.02, 9.97, 9.07], [2.18, 10.42, 4.62], [3.26, 9.92, 9.61], [7.14, 0.65, 5.05], [3.1, 8.18, 4.38], [0.68, 4.18, 1.93], [0.19, 7.77, 7.8], [3.4, 0.87, 0.75], [8.2, 0.94, 10.26], [3.83, 5.88, 4.3], [4.26, 5.9, 1.19], [5.66, 8.06, 8.09]], "Zr": [[10.19, 6.01, 0.98], [3.33, 3.47, 2.58], [3.31, 9.15, 1.75], [2.96, 8.56, 7.24], [4.13, 3.17, 10.32], [1.89, 6.55, 2.52], [1.68, 7.72, 10.16], [3.4, 1.64, 7.28], [1.28, 6.44, 5.54], [9.68, 9.43, 9.93], [4.56, 6.06, 9.4], [0.07, 2.26, 3.3], [8.03, 1.01, 2.4], [8.83, 7.19, 5.59], [4.81, 10.2, 5.11], [0.25, 0.71, 6.25], [7.21, 5.31, 0.32], [7.51, 5.45, 7.9]]}}, "density": {"method": "The volume that VASP's r²SCAN gave after the learned potential's quench.", "known_error": "Against 31 measured amorphous metals it was 3% high on average, and its root-mean-square error in a change was 9%.", "g_per_cm3": 7.18}}